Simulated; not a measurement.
{"formula": "K3RhCl6", "space_group": "P2_1/c", "property": "band gap under pressure", "method": {"name": "r²SCAN+rVV10, from cells of slightly less and more volume with the shape and atoms relaxed, at 0 K", "program": "dft", "known_error": "In our tests of r²SCAN on nine mostly stiff crystals without moments, the gap's dE/d ln V was on average 1.0 eV from the measured one and its dE/dP 7 meV per GPa, though a soft crystal's error per GPa can be many times that."}, "notes": ["The remaining notes are on the crystal's structure and ground state.", "In our tests on compounds of Rh, Ir, Pd, Pt or Au with oxygen or a halogen, the gap in r²SCAN+rVV10 was typically 30 to 50% narrower than HSE06's, which may itself be too wide."], "caution": "Some of these results are doubtful; see the notes after them.", "structure": {"cell": {"a": 12.427, "b": 7.39, "c": 11.743, "beta": 108.12}, "sites": [["K", "4e", 0.0984, 0.0431, 0.3588], ["K", "4e", 0.3168, 0.5696, 0.2648], ["K", "4e", 0.3181, 0.0678, 0.1146], ["Rh", "2a", 0, 0, 0], ["Rh", "2d", 0.5, 0, 0.5], ["Cl", "4e", 0.0928, 0.2391, 0.603], ["Cl", "4e", 0.1188, 0.0024, 0.8786], ["Cl", "4e", 0.1239, 0.6899, 0.641], ["Cl", "4e", 0.3511, 0.6943, 0.0055], ["Cl", "4e", 0.3586, 0.2065, 0.3965], ["Cl", "4e", 0.4999, 0.131, 0.6827]], "relaxed_in": "r²SCAN+rVV10", "starting_structure": "a calculated one from the Materials Project"}, "values": {"gap_slope_with_pressure_meV_per_GPa": 11.2, "gap_slope_with_log_volume_eV": -0.27, "least_direct_gap_slope_with_log_volume_eV": -0.23, "hydrostatic_bulk_modulus_GPa": 24.2}, "ground_state": {"method": "r²SCAN+rVV10", "program": "dft", "energy_above_hull_meV_per_atom": 0, "band_gap_eV": 2.05, "magnetic_order": "none"}, "notes_on_the_results": {"notes": ["With 2% less and more volume (steps of 0.02 in ln V), and the shape and atoms relaxed, the pressure changes by +0.51 and −0.45 GPa, which is a bulk modulus of 24.2 GPa. Each 1% of volume changes a by 0.26%, b by 0.38% and c by 0.36%, and the angles too.", "The r²SCAN+rVV10 gap changes by +3 meV when squeezed and by −7 meV when stretched, so dE/d ln V is −0.27 eV and dE/dP is 11.2 meV per GPa. The two sides differ, so that slope is rough.", "The least direct gap changes by +3 meV when squeezed and by −6 meV when stretched, so its dE/d ln V is −0.23 eV and its dE/dP is 9.4 meV per GPa. The two sides differ, so that slope is rough.", "A slope of under 1 eV in the volume is within the method's error, so even its sign is unsure."]}, "run_times": {"this_property": ["r²SCAN+rVV10 relaxation in a fixed cell, 7 runs (40 atoms, 36 k-points): from 13 s (1 step) to 1.9 min (3 steps) on 16 vCPUs, summing to 8.0 min.", "r²SCAN+rVV10 single point with band energies, 3 runs (40 atoms, 12 k-points): from 19 s (bands at 42 k-points) to 65 s (bands at 41 k-points) on 16 vCPUs, summing to 2.4 min.", "Together these used 2.8 vCPU-hours."]}}